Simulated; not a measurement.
{"formula": "LaIrBr", "space_group": "P-3m1", "property": "optical response and colour of a metal", "method": {"name": "r²SCAN+rVV10", "program": "dft", "known_error": "In our tests on 21 metals, its reflectance near 633 nm missed the measured one by 4 percentage points in the median, but by 19 to 28 in copper, TiN and AuAl₂, and in an earlier test by 38 in VN."}, "notes": ["The spectrum is that of independent particles, without local fields or spin–orbit coupling. The free electrons' damping isn't calculated, but taken as 0.1 eV. The transitions between bands are smeared by 0.1 eV, and their lifetimes, which would smooth peaks and dips, are left out.", "A reflectance is a flat surface's at normal incidence, and the colour is that of its mirror reflection in daylight. They and ε are means over polarisations. The film is free-standing and has that mean ε, and the sunlight is AM1.5G. The sphere is far smaller than the wavelength, and a value for a range is a mean over photon energy. The dip is the lowest clear local minimum from 390 to 750 nm, and its place is only rough.", "Local fields would change ε most for light polarised perpendicular to its layers. r²SCAN+rVV10 misplaces the f levels of La, so the transitions from or to them are unreliable."], "caution": "Some of these results are doubtful; see the notes after them.", "values": {"unscreened_plasma_energy_of_free_electrons_eV": null, "polarisation_of_plasmon_and_onset": "none, as they are those of the mean ε", "lowest_plasmon_eV": null, "interband_onset_eV": 0.73, "reflectance_percent": {"450 nm": 38, "550 nm": 40, "633 nm": 36, "650 nm": 37}, "permittivity_at_633_nm": {"ε1": 7.1, "ε2": 8.5}, "dip_in_reflectance": {"wavelength_nm": 470, "reflectance_percent": 33}, "interband_ε2": {"0.5 eV": 0.0, "0.75 eV": 1.5, "1 eV": 11, "1.25 eV": 19, "1.5 eV": 12, "2 eV": 8.7, "3 eV": 14, "5 eV": 6.1}, "colour_CIELAB": {"L*": 68, "a*": -1, "b*": 1, "C*": 1}, "sunlight_absorbed_by_an_opaque_piece_percent": 60, "daylight_through_a_10_nm_film_percent": 42, "width_of_hyperbolic_range_eV": 0.0, "absorption_of_a_small_sphere_in_water_um2_per_um3": {"400 to 700 nm": 11, "700 to 1350 nm": 3.3}, "mean_interband_ε2_from_800_to_2500_nm": 9.6}, "structure": {"cell": {"a": 4.343, "c": 10.591}, "sites": [["La", "2c", 0, 0, 0.1813], ["Ir", "2d", "1/3", "2/3", 0.0046], ["Br", "2d", "1/3", "2/3", 0.6417]], "relaxed_in": "r²SCAN+rVV10", "starting_structure": "a calculated one from the Alexandria database"}, "ground_state": {"method": "r²SCAN+rVV10", "program": "dft", "energy_above_hull_meV_per_atom": 12, "magnetic_order": "none"}, "notes_on_the_results": {"notes": ["In this method it is a semimetal, whose few free carriers depend on how the Fermi level is smeared. Their plasma energy comes out about 1.1 eV (1.3 across c and 0.5 along c), which is too rough to count as a value, and the plasmon gets none either.", "Up to 8 eV, the mean ε₂ of the transitions between bands has local peaks of 20 at 1.2 eV, 14 at 3.0 eV and 7.4 at 5.3 eV. It first reaches 1 at 0.73 eV.", "At 633 nm, by axis, ε is 5.5 + 13i across c and 10 + 0.45i along c. Depending on the polarisation, it reflects 41% across c and 27% along c, a contrast of 13 points by the unrounded values.", "Between 0.5 and 5 eV, a small sphere of it in water absorbs with its most prominent peak at 4.03 eV, where its cross-section for each volume is 68 μm² per μm³ and ε is −1.2 + 3.8i for the polarisation that absorbs most. The sphere's plasmon needs ε₁ near −3.5 and a small ε₂.", "From 2.99 eV to 4.13 eV, ε₁ is negative for one polarisation and positive for another, and that is the widest of several such stretches. But to count as hyperbolic it has to be larger in size than ε₂ in both, and no such range is 0.05 eV wide. Within that stretch it comes nearest at 4.00 eV, where ε is −1.4 + 4.2i across c and 2.1 + 5.5i along c.", "The remaining notes are on the crystal's structure and ground state.", "The crystal's relaxation began in space group C2/m with 6 atoms in the primitive cell, and ended within 0.03 Å of the higher symmetry of space group P-3m1."]}, "run_times": {"this_property": ["r²SCAN+rVV10 single point with independent-particle optics (6 atoms, 320 k-points, 80-point k-mesh for the optics, 118 bands, k·p interpolation between the k-points): 1.7 min on 4 vCPUs (Intel Xeon)."]}}